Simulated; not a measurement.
{"formula": "CaAg2Au4Al", "space_group": "R-3m", "property": "electric field gradients and quadrupole couplings", "method": {"name": "r²SCAN", "program": "dft", "known_error": "These runs use's own PAW data, which differ from the ground state's."}, "notes": ["The gradients are for atoms at rest. Vzz is the tensor's principal value of largest size. A coupling is the size of eQVzz/h, for the isotope's tabulated quadrupole moment Q (Stone, IAEA, INDC(NDS)-0833, 2021). A site's number counts its element's sites in the structure's order.", "Spin–orbit coupling is left out, which can move the gradients at and beside Au. In our tests it moved some heavy elements' by next to nothing, and Bi's in Bi₂Se₃ by over half."], "caution": "Some of these results are doubtful; see the notes after them.", "values": {"sites": {"Ca": {"Vzz_1e21_V_per_m2": 0.44, "asymmetry": 0.0, "isotope": "43Ca", "quadrupole_coupling_size_MHz": 0.431, "highest_NQR_line_MHz": 0.092}, "Ag": {"Vzz_1e21_V_per_m2": 0.58, "asymmetry": 0.0}, "Au1": {"Vzz_1e21_V_per_m2": 5.35, "asymmetry": 0.0, "Vzz_axis": "along c (along its bonds to Ag and Ca)", "isotope": "197Au", "quadrupole_coupling_size_MHz": 70.8, "highest_NQR_line_MHz": 35.4}, "Au2": {"Vzz_1e21_V_per_m2": -0.1, "asymmetry": 0.0, "Vzz_axis": "along c (towards a neighbouring Al)", "isotope": "197Au", "quadrupole_coupling_size_MHz": 1.27, "highest_NQR_line_MHz": 0.635}, "Al": {"Vzz_1e21_V_per_m2": -1.89, "asymmetry": 0.0, "isotope": "27Al", "quadrupole_coupling_size_MHz": 6.7, "highest_NQR_line_MHz": 2.01}}}, "structure": {"cell": {"a": 4.722, "c": 22.878}, "sites": [["Ca", "3a", 0, 0, 0], ["Ag", "6c", 0, 0, 0.2582], ["Au", "6c", 0, 0, 0.1354], ["Au", "6c", 0, 0, 0.389], ["Al", "3b", 0, 0, 0.5]], "relaxed_in": "r²SCAN", "starting_structure": "a calculated one from the Alexandria database"}, "ground_state": {"method": "r²SCAN", "program": "dft", "energy_above_hull_meV_per_atom": 100, "magnetic_order": "none"}, "notes_on_the_results": {"notes": ["By Löwdin's projections in the DFT code, Au1's d orbitals hold 9.71 electrons, and dxy + dx²−y² − (dxz + dyz)/2 − dz² is −0.03, with z along the axis of Vzz; Au2's d orbitals hold 9.71 electrons, and dxy + dx²−y² − (dxz + dyz)/2 − dz² is +0.06, with z along the axis of Vzz. These counts move charge from anions to cations, so they compare only between sites with like neighbours, and to about 0.03 electron. A positive imbalance makes Vzz more positive, but uneven p orbitals, which aren't counted, often outweigh it.", "The gradient at Au1 and Au2 is less sure than the known error says. Those of linear gold(I) were 11 to 38% too small, and those of square-planar gold(III) up to 1.9 mm/s off, most of all where the measured one is near zero.", "At Ca, Ag and Al, a coarser mesh of k-points may change the gradient by up to a quarter, or by 0.04 × 10²¹ V/m² where it is small."]}, "run_times": {"this_property": ["r²SCAN single point with electric field gradients (8 atoms, 2,916 k-points): 70 s on 4 vCPUs (Intel Xeon).", "r²SCAN single point with electric field gradients on a coarser k-mesh as a check (8 atoms, 1,372 k-points): 62 s on 4 vCPUs (Intel Xeon).", "r²SCAN single point (8 atoms, 784 k-points): 40 s on 4 vCPUs (Intel Xeon).", "Together these used 11 vCPU-minutes."]}}